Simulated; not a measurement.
{"formula": "Ca3SiO", "space_group": "Pnma", "property": "point defect", "of": {"defect": "interstitial O"}, "method": {"name": "HSE06 supercell at one k-point, with the atoms held where r²SCAN left them after a search in PBEsol, and corrected for its size", "program": "VASP 6.6.1, with our DFT code for the band gap and the permittivities, and pydefect 0.10.1 for the correction", "known_error": "This sort of defect wasn't checked systematically, but donors' levels deeper than 0.1 eV were 0.3 eV from measured ones on average, and anion vacancies' 0.5 eV."}, "notes": ["Charges from 0 to −2 were calculated, in a supercell of 80 atoms whose images lie 13.3 Å apart. There, at one mean-value k-point, away from Γ, VASP relaxed eight defect structures with PBEsol, and then, with r²SCAN, the best at each charge that the defect held. A relaxation stops, often at its first step in the second functional, once it is predicted to gain under 4 meV more in the first or 8 meV in the second, and that gain is counted. One that runs out of steps may have up to 50 meV left. The size correction (after Kumagai and Oba) uses a static permittivity of 28 to 32 by axis, from our DFT code's perturbation theory with r²SCAN. That functional gives this crystal a direct gap of only 0.33 eV, so the permittivity is a rough one, from a coarse k-mesh that avoids the points of high symmetry.", "VASP then ran HSE06 on one of the defect's structures and on the perfect cell, with the atoms held. Those are the states that were stable in r²SCAN or might become so, and the hybrid hasn't tested any other charge. The valence-band top is the perfect cell's highest level, moved by r²SCAN's step from its k-point to the true top, and the gap of 0.6 eV is HSE06's by our DFT code.", "Only its likeliest places were calculated, so a lower one may have been missed. Only the nearest neighbours are listed, so longer bonds may be left out."], "caution": "Some of these results are doubtful; see the notes after them.", "structure": {"cell": {"a": 6.638, "b": 9.396, "c": 6.656}, "sites": [["Ca", "4c", -0.0016, 0.25, 0.035], ["Ca", "8d", 0.2366, 0.5177, 0.2634], ["Si", "4c", 0.0055, 0.25, 0.5009], ["O", "4a", 0, 0, 0]], "relaxed_in": "r²SCAN", "starting_structure": "a measured one from the Crystallography Open Database"}, "values": {"host_band_gap_eV": 0.61, "stable_charges": [0], "further_charges_may_be_stable": true, "transition_levels": []}, "ground_state": {"method": "r²SCAN", "program": "our DFT code", "energy_above_hull_meV_per_atom": 0, "magnetic_order": "none"}, "notes_on_the_results": {"notes": ["The defect is neutral at every Fermi level, with no level found in the gap. No positive state was found to be stable in the gap. No negative state was found to be stable in the gap.", "Counting from the valence-band top, the study from r²SCAN's energies, in the same gap, has no level in the gap.", "At a charge of 0, it has 1 Si at 1.80 Å.", "At a charge of 0 at least one starting structure didn't settle, or rearranged the whole cell, and is left out. No run was made at a positive charge, since the search stops where PBEsol shows no level of the defect's own for more holes, so such a state isn't ruled out.", "The remaining notes are on the crystal's structure and ground state.", "In r²SCAN, a gap as narrow as this crystal's is often half the real one, or less."]}, "run_times": {"this_property": ["Our DFT code, r²SCAN single point (20 atoms, 24 k-points): 11 s on 4 vCPUs (AMD EPYC).", "Our DFT code, HSE06 single point (20 atoms, 32 k-points): 1.8 min on 16 vCPUs (AMD EPYC).", "Our DFT code, r²SCAN single point with band energies (20 atoms, 54 k-points, bands at 4 k-points): 20 s on 4 vCPUs (AMD EPYC).", "Our DFT code, r²SCAN DFPT permittivity and Born charges with their ground state (20 atoms, 24 k-points): 2.4 min on 16 vCPUs (AMD EPYC).", "Our DFT code, r²SCAN DFPT Γ-point phonons with their ground state (20 atoms, 24 k-points): 23 min on 16 vCPUs (AMD EPYC).", "pydefect, finite-size charge corrections, 3 runs: 2 s each on 4 vCPUs (Intel Xeon), summing to 6 s.", "Its runs, timed or not, include those on the perfect crystal, and the semilocal search for the defect's structures."]}}